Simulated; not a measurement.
{"formula": "Ti6Pt7Al16", "space_group": "Fm-3m", "property": "surface energy and work function", "of": {"face": "(1 1 0)", "terminations": ["TiAl2 (out of Ti2Al2), with 2 Al at 0.55 Å beneath it as cut", "Ti (out of Ti2Al2), with Ti2Pt3Al8 at 1.49 Å, Ti2Al2 at 3.00 Å and 2 Al at 3.55 Å beneath it as cut"]}, "method": {"name": "r²SCAN on a slab", "program": "dft", "known_error": "In our r²SCAN tests, work functions were 0.2 eV too low on average and up to 0.7 (37 faces of 16 crystals), and five elements' mean surface energies within 21% of measurement; compounds' are untested."}, "notes": ["The surface stress is rough: in our test on one face of a metal, it went from 0.8 to 1.9 N/m with the mesh and the thickness.", "The cut shares one plane's atoms unevenly between the two sides, and a face that ends in a whole plane can have very different values.", "The cut breaks 17.2 Al–Al (2.75 to 3.06 Å), 15.3 Ti–Al (2.77 to 3.25 Å), 13.4 Pt–Al (2.48 to 2.67 Å), 9.6 Ti–Pt (3.18 Å) and 3.8 Ti–Ti (2.98 Å) bonds per nm², for the two new faces together.", "The slab's two sides differ, so its energy and stress are their means, and any pair of numbers is in the order of the terminations.", "The slab is bare and stoichiometric. A learned potential (PET-OMat) chose its cut and starting positions, from which r²SCAN relaxed it, with its middle held. A reconstruction may have been missed, and no other thickness was tried.", "The values leave out spin–orbit coupling."], "caution": "Some of these results are doubtful; see the notes after them.", "structure": {"cell": {"a": 12.159}, "sites": [["Ti", "24e", 0.3269, 0, 0], ["Pt", "4a", 0, 0, 0], ["Pt", "24d", 0, 0.25, 0.25], ["Al", "32f", 0.1201, 0.1201, 0.1201], ["Al", "32f", 0.3389, 0.3389, 0.3389]], "relaxed_in": "r²SCAN", "starting_structure": "a calculated one from the Materials Project", "slab": {"atoms": 87, "thickness_A": 12.9, "surface_cell": {"a": 8.6, "b": 12.16, "gamma": 90.0}}}, "values": {"mean_surface_energy_J_per_m2": 1.68, "work_function_eV": [4.52, 4.47], "mean_tensile_surface_stress_averaged_over_directions_N_per_m": 2.8, "outer_atoms_move_out_from_slab_middle_A": [{"Ti": -0.61, "Al": 0.01}, {"Ti": -0.92}]}, "ground_state": {"method": "r²SCAN", "program": "dft", "energy_above_hull_meV_per_atom": 0, "magnetic_order": "none"}, "notes_on_the_results": {"notes": ["Relaxing forms new Ti–Ti bonds of 2.76 Å in place of severed ones.", "It moves Ti atoms by up to 1.7 Å, so the values are of a face that has rearranged, and may no longer end as it was cut.", "Another cut of this face gives 1.72 J/m², as the mean of its two sides."]}, "run_times": {"this_property": ["The learned potential PET-OMat, first guess at the structure, which DFT may not use (29 atoms): 11 s on 4 vCPUs (AMD EPYC).", "The learned potential PET-OMat, screening and relaxations of candidate slabs, 4 runs: from 76 s (at most 112 atoms, 1 face) to 3.5 min (at most 200 atoms, 3 faces) on 16 vCPUs (AMD EPYC), summing to 8.6 min.", "r²SCAN relaxation in a fixed cell, 5 runs (cell with vacuum): from 38 s (58 atoms, 25 k-points, 6 steps) to 2.7 min (87 atoms, 15 k-points, 8 steps) on 16 vCPUs (AMD EPYC), summing to 6.7 min.", "r²SCAN single point, 8 runs: from 44 s (58 atoms, 49 k-points, cell with vacuum) to 2.6 min (87 atoms, 35 k-points, cell with vacuum) on 16 vCPUs (AMD EPYC), summing to 9.9 min.", "Together these used 6.7 vCPU-hours.", "These runs were for 5 cuts of its faces together."]}}